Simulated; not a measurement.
{"formula": "Y4Ir2Zn", "space_group": "R-3m", "property": "Bader charges", "method": {"name": "r²SCAN, with Bader's analysis of the density", "program": "our DFT code", "known_error": "In our tests on over 100 crystals, our DFT code's and VASP's mean charges of an element differed by 0.01 e in the median, and by about 0.3 e at most, in perchlorates, where our DFT code's match a calculation with all the electrons."}, "notes": ["A Bader charge is not an oxidation state: in a salt it's usually smaller, and in an alloy it also counts how the atoms share the space.", "Our own script averages the atoms' charges, and gives any maximum of the density on a bond between two like atoms of a non-metal or metalloid to those atoms.", "Electrons between the atoms, as in an electride, count as an atom's unless the density has a maximum there.", "The values leave out spin–orbit coupling."], "values": {"mean_charges_e": {"Y": 1.55, "Ir": -2.69, "Zn": -0.83}, "mean_basin_volumes_Å3": {"Y": 16.6, "Ir": 37.0, "Zn": 20.9}}, "structure": {"cell": {"a": 4.867, "c": 23.567}, "sites": [["Y", "6c", 0, 0, 0.1281], ["Y", "6c", 0, 0, 0.3789], ["Ir", "6c", 0, 0, 0.2517], ["Zn", "3a", 0, 0, 0]], "relaxed_in": "r²SCAN", "starting_structure": "a calculated one from the Alexandria database"}, "ground_state": {"method": "r²SCAN", "program": "our DFT code", "energy_above_hull_meV_per_atom": 34, "magnetic_order": "none"}, "run_times": {"this_property": ["Our DFT code, r²SCAN single point with Bader charges (7 atoms, 500 k-points): 14 s on 4 vCPUs (AMD EPYC)."]}}